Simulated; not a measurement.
{"formula": "Mo3Al", "space_group": "Pm-3n", "property": "dilute substitutional solute", "of": {"solute": "Sc"}, "method": {"name": "r²SCAN supercell, relaxed in a fixed cell and corrected for its strain", "program": "dft", "known_error": "In pure non-magnetic metals, plain r²SCAN missed 22 measured heats of solution by 0.13 eV on average and up to 0.5, 32 changes of volume by 0.6 Å³ and up to 3.8, with transition metals' the worst, and 18 bindings with a vacancy by 0.07 eV and up to 0.2, and all three heats at saturation were 0.3 to 0.7 eV too high; no compound was checked."}, "notes": ["One atom of Sc took the place of one of Mo or Al in a supercell of 64 atoms that repeats every 9.9 Å, and the atoms were relaxed in the fixed cell. Each of two unlike sites was calculated."], "values": {"replaces": "Mo", "heat_of_solution_from_its_element_eV": 0.46, "chemical_potential_of_the_replaced_atom_for_that_heat_from_its_element_eV": -0.2, "heat_of_solution_at_saturation_eV": 0.71, "change_of_volume_Å3_per_solute_atom": 4.5, "strongest_binding_with_a_neighbouring_vacancy_eV": 0.98, "that_vacancy_is_of": "Mo"}, "structure": {"cell": {"a": 4.946}, "sites": [["Mo", "6c", 0.25, 0, 0.5], ["Al", "2a", 0, 0, 0]], "relaxed_in": "r²SCAN", "starting_structure": "a calculated one from the Materials Project"}, "ground_state": {"method": "r²SCAN", "program": "dft", "energy_above_hull_meV_per_atom": 0, "magnetic_order": "none"}, "notes_on_the_results": {"notes": ["Its heat of solution on Mo is 0.46 eV, counted from hcp Sc (space group P6_3/mmc, ferromagnetic in r²SCAN, unlike the real metal; the moments lower that metal by about 40 meV per Sc atom). That is for the growth of the host that favours the solute most, with a chemical potential, counted from the element at 0 K, of −0.20 eV for Mo, in equilibrium with solid Mo₃Al₈ from the Materials Project. The heat would be 0.90 eV on Al, in the growth that favours each. So those differences needn't be site preferences. The Sc prefers the site of Mo to that of Al by 1.03 eV where the host is grown poorest in Mo, and the site of Mo to that of Al by 0.24 eV where it is poorest in Al. At saturation the heat on Mo is 0.71 eV, with chemical potentials, counted from the elements at 0 K, of −0.05 eV for Sc and 0.00 eV for Mo, in equilibrium with solid Sc₃Al from the Materials Project. The higher the heat at saturation, the less dissolves.", "With the Sc on Mo, relaxing moves the nearest atoms: 2 Mo by 0.03 Å outwards; 4 Al by 0.02 Å outwards. The Sc stays on the site, and as nearest neighbours has 2 Mo at 2.50 Å and 4 Al at 2.78 Å. By the cell's stress and the host's bulk modulus, each atom of Sc would swell the crystal by 4.5 Å³, or 30% of a mean atom's volume. For the fixed cell's strain, 0.01 eV has been taken off its energy there. The Sc has next to no moment.", "On Al the Sc would change the volume by +5.9 Å³, and has 12 Mo at 2.81 Å.", "Its binding energy with a vacancy of Mo at 2.47 Å is 0.98 eV, so they attract. There the Sc, which is on Mo, moves 0.25 Å towards the empty site. With other neighbours it is −0.18 eV for Al at 2.76 Å. Each is counted from the solute and the vacancy in cells of their own, with every cell corrected for its strain. A lone vacancy takes 3.34 eV on Mo and 3.45 eV on Al, in the growth for which the heat of solution is given.", "No site between the atoms was calculated. Each cell was relaxed again after the Sc, or a lone vacancy's neighbour, had been pushed 0.3 Å off its place, so that no symmetry could hold it. That gained no more than 0.02 eV. A lower form may still have been missed. Zero-point motion and the entropy of vibrations are left out."]}, "run_times": {"this_property": ["Choice of a supercell: 2 s on 16 vCPUs (AMD EPYC).", "r²SCAN single point, 3 runs (8 atoms, 2,048 k-points): 9 to 13 s each on 4 vCPUs, summing to 34 s.", "r²SCAN single point, 14 runs: from 16 s (64 atoms, 3×3×3 k-mesh, spin-polarised) to 4.4 min (63 atoms, 256 k-points) on 16 vCPUs (AMD EPYC), summing to 21 min.", "r²SCAN relaxation in a fixed cell, 18 runs (3×3×3 k-mesh): from 14 s (64 atoms, 3 steps) to 1.8 min (64 atoms, 5 steps) on 16 vCPUs (AMD EPYC), summing to 17 min.", "Together these used 10 vCPU-hours.", "Its runs, timed or not, include those on the perfect crystal, but not any shared ones behind its elements' energies and its competing phases."]}}